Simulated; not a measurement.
{"formula": "Sr4Al6O12(SO4)", "space_group": "I-43m", "property": "surface energy and band edges", "of": {"face": "(2 1 1)", "terminations": ["2 Sr, with 3 O at 0.55 Å beneath it as cut", "3 O, with O at 0.22 Å beneath it as cut"]}, "method": {"name": "r²SCAN on a slab", "program": "dft"}, "notes": ["The cut breaks 8.2 Sr–O (2.42 to 2.73 Å) and 3.6 Al–O (1.74 Å) bonds per nm², for the two new faces together.", "The slab's two sides differ, so its energy and stress are their means, and any pair of numbers is in the order of the terminations.", "The slab is bare and stoichiometric. A learned potential (PET-OMat) chose its cut.", "The remaining notes are on the crystal's structure and ground state.", "The gap in r²SCAN is typically 20 to 30% too narrow, by our tests."], "caution": "Some of these results are doubtful; see the notes after them.", "structure": {"cell": {"a": 9.494}, "sites": [["Sr", "8c", 0.2374, 0.2374, 0.2374], ["Al", "12d", 0.25, 0.5, 0], ["S", "2a", 0, 0, 0], ["O", "8c", 0.0899, 0.0899, 0.0899], ["O", "24g", 0.1588, 0.1588, 0.4902]], "relaxed_in": "r²SCAN", "starting_structure": "a calculated one from the Open Quantum Materials Database", "slab": {"atoms": 135, "thickness_A": 19.4, "surface_cell": {"a": 8.22, "b": 13.43, "gamma": 90.0}}}, "values": {"mean_surface_energy_J_per_m2": null, "ionisation_energy_eV": null, "electron_affinity_eV": null}, "ground_state": {"method": "r²SCAN", "program": "dft", "energy_above_hull_meV_per_atom": 9, "magnetic_order": "none"}, "notes_on_the_results": {"notes": ["As cut, the slab has an electric field inside, from a polar cut or from charge that passes between its sides, and it wasn't relaxed. Another termination of this face needn't have one. Such a field tilts a slab's levels, and makes its energy depend on its thickness. So its figures are unreliable, and none is given as a value.", "The remaining notes are on the crystal's structure and ground state.", "The crystal lies 9 meV per atom above another structure of this formula, in space group Aem2."], "on_the_method": {"known_error": "None applies, since it gives no value."}}, "run_times": {"this_property": ["The learned potential PET-OMat, first guess at the structure, which DFT may not use (27 atoms): 10 s on 4 vCPUs (AMD EPYC).", "The learned potential PET-OMat, screening and relaxations of candidate slabs, 8 runs: from 8 s (at most 128 atoms) to 8.4 min (at most 128 atoms, 5 faces) on 16 vCPUs, summing to 42 min.", "r²SCAN single point, 24 runs: from 6 s (27 atoms, 36 k-points) to 18 min (135 atoms, 35 k-points, cell with vacuum) on 16 vCPUs, summing to 76 min.", "r²SCAN single point, 4 runs (27 atoms): from 33 s (54 k-points) to 90 s (48 k-points) on 4 vCPUs (Intel Xeon), summing to 4.0 min.", "r²SCAN relaxation in a fixed cell, 2 runs (4 k-points, cell with vacuum): 49 s (81 atoms, 10 steps) and 3.3 min (135 atoms, 9 steps) on 16 vCPUs.", "r²SCAN single point with band energies (135 atoms, 6 k-points, bands at 17 k-points, cell with vacuum): 1.9 min on 16 vCPUs (AMD EPYC).", "r²SCAN single point with band energies (27 atoms, 3×3×3 k-mesh, bands at 1 k-point): 22 s on 4 vCPUs (Intel Xeon).", "HSE06 single point (27 atoms, 3×3×3 k-mesh): 10 s on 16 vCPUs (AMD EPYC).", "Together these used 33 vCPU-hours.", "These runs were for 7 cuts of its faces together."]}}